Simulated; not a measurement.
{"material": "amorphous La₀.₉Ti₀.₁O₁.₅₅ on monolayer WSe₂", "family": "amorphous insulators on monolayer channels", "design": {"channel": "WSe2", "host": "La", "guest": "Ti", "share": 0.1, "nitrogen": 0}, "what": "one cell of amorphous La₀.₉Ti₀.₁O₁.₅₅", "formula": "La32Ti4O56", "method": "Quenched from the melt with the learned potential PET-MAD, which also gave the vibrations, and relaxed with its cell in r²SCAN (our DFT code). The gap with vibrations is from one snapshot, so its difference from the gap at rest is noisy. A gap is at Γ. It passes over one filled level for every 20 anions, and up to as many empty ones that are spread over fewer than ten atoms. The optical permittivity is from r²SCAN in VASP.", "check_against_measurements": {"summary": "This method failed its check, against 20 barriers for holes by photoemission on MoS₂ and WS₂ of one or more layers. A change of insulator was 1.31 eV off (root mean square), where 0.5 was allowed and predicting no change gives 1.28. The values were 1.0 eV off, and the worst, one each of TiO₂ and ZnO, 2.5 eV. Three changes of channel on silica were 0.95 eV off, against 0.57. Six conduction edges by internal photoemission were from 0.4 eV too low to 1.4 eV too high. These figures are from before hydrogen was tethered to the anions in the melt. The channel's gap, which the barrier for electrons subtracts, is unchecked, as are the density, the permittivity and the bonds.", "properties": {}}, "caveats": ["By our own rule, a cell is partly crystallised if its cations' strongest Bragg peak is over half a perfect crystal's. Glassy ones have 0.15 to 0.4 of it, and some lie between.", "The hybrid's gaps of these glasses can miss those of real films by about 2 eV either way. Silica's is 9.9 eV against a measured 8.9 (Afanas'ev and Stesmans, 2000)."], "quench_ps": 13.8, "partly_crystallised": true, "density_g_cm3": 6.123, "optical_permittivity_zz": 4.343, "gap_ev": {"r2scan": 3.768, "hse06": 4.782, "dielectric_dependent_pbe0": 5.353, "dielectric_dependent_pbe0_with_vibrations": 4.717}, "cations": {"La": {"anions_around": 6.75, "median_bond_angstrom": 2.485}, "Ti": {"anions_around": 5.25, "median_bond_angstrom": 1.921}}, "largest_force_left_ev_angstrom": 0.061, "structure_from_learned_potential": {"lattice_angstrom": [[11.393, 0.0, 0.0], [0.0, 11.393, 0.0], [0.0, 0.0, 11.393]], "sites_fractional": [["O", 0.8306, 0.6635, 0.5716], ["La", 0.1018, 0.3427, 0.47], ["O", 0.0122, 0.5283, 0.4032], ["O", 0.698, 0.966, 0.2365], ["La", 0.3419, 0.8184, 0.3483], ["Ti", 0.8249, 0.1814, 0.9103], ["O", 0.6849, 0.1579, 0.9994], ["O", 0.9089, 0.83, 0.8504], ["La", 0.0885, 0.9452, 0.132], ["Ti", 0.3234, 0.8129, 0.0117], ["La", 0.5902, 0.6622, 0.5538], ["La", 0.6047, 0.9864, 0.4417], ["O", 0.6384, 0.5416, 0.7324], ["O", 0.4308, 0.1545, 0.0789], ["La", 0.8286, 0.497, 0.0571], ["La", 0.295, 0.1328, 0.9358], ["O", 0.2089, 0.3312, 0.951], ["La", 0.2974, 0.8332, 0.7165], ["O", 0.8009, 0.9275, 0.467], ["O", 0.6052, 0.1319, 0.5994], ["O", 0.7787, 0.0443, 0.7915], ["O", 0.3656, 0.311, 0.397], ["La", 0.0746, 0.9785, 0.4451], ["O", 0.9095, 0.5421, 0.8734], ["O", 0.4412, 0.4461, 0.2046], ["La", 0.3353, 0.1693, 0.6024], ["La", 0.5609, 0.3411, 0.7946], ["O", 0.6782, 0.8658, 0.9631], ["O", 0.1967, 0.4142, 0.2556], ["Ti", 0.8369, 0.8909, 0.9763], ["O", 0.2759, 0.6812, 0.8824], ["La", 0.5727, 0.6094, 0.2224], ["La", 0.3029, 0.5201, 0.0356], ["O", 0.7374, 0.3619, 0.202], ["La", 0.0738, 0.3022, 0.1251], ["O", 0.2008, 0.3139, 0.6657], ["O", 0.4359, 0.8721, 0.8902], ["La", 0.54, 0.6615, 0.8813], ["O", 0.2283, 0.81, 0.5147], ["O", 0.4273, 0.476, 0.8792], ["O", 0.0932, 0.7995, 0.7156], ["O", 0.0275, 0.7775, 0.358], ["La", 0.0496, 0.9995, 0.8005], ["La", 0.3247, 0.1318, 0.2803], ["O", 0.4052, 0.0171, 0.4374], ["O", 0.1057, 0.5485, 0.7191], ["O", 0.0658, 0.5185, 0.063], ["O", 0.3118, 0.6211, 0.2829], ["O", 0.5661, 0.1737, 0.2807], ["La", 0.8298, 0.1748, 0.6222], ["O", 0.3802, 0.9047, 0.1344], ["La", 0.3132, 0.498, 0.6884], ["La", 0.5656, 0.3054, 0.1155], ["O", 0.9336, 0.3552, 0.5959], ["O", 0.9661, 0.2995, 0.2982], ["O", 0.9655, 0.0159, 0.6185], ["O", 0.203, 0.9241, 0.9442], ["O", 0.9, 0.2927, 0.0061], ["O", 0.1889, 0.7457, 0.0936], ["La", 0.566, 0.3031, 0.4513], ["La", 0.5837, 0.0085, 0.7812], ["O", 0.9702, 0.1844, 0.8052], ["O", 0.79, 0.6109, 0.2357], ["La", 0.8318, 0.5033, 0.7], ["La", 0.0807, 0.668, 0.5419], ["La", 0.8098, 0.1581, 0.2528], ["La", 0.0651, 0.6843, 0.8909], ["O", 0.5521, 0.7712, 0.3738], ["La", 0.8285, 0.8547, 0.6498], ["O", 0.4272, 0.6723, 0.6713], ["O", 0.1788, 0.1322, 0.1161], ["O", 0.7646, 0.2417, 0.434], ["La", 0.5637, 0.9887, 0.0943], ["O", 0.6155, 0.5043, 0.4151], ["O", 0.2526, 0.5082, 0.4832], ["La", 0.8342, 0.8197, 0.2956], ["O", 0.4521, 0.1669, 0.807], ["O", 0.62, 0.862, 0.6384], ["O", 0.7639, 0.2945, 0.7967], ["O", 0.9101, 0.0364, 0.9944], ["O", 0.2083, 0.9594, 0.2928], ["La", 0.0968, 0.6215, 0.2372], ["O", 0.9537, 0.0113, 0.2757], ["O", 0.2432, 0.0382, 0.7254], ["La", 0.8276, 0.449, 0.3738], ["O", 0.1807, 0.1547, 0.4501], ["O", 0.912, 0.8063, 0.0896], ["Ti", 0.322, 0.4616, 0.3366], ["O", 0.4366, 0.6831, 0.0589], ["O", 0.4583, 0.3569, 0.6279], ["La", 0.061, 0.3614, 0.8116], ["O", 0.6349, 0.5294, 0.0265]]}, "structure_after_r2scan": {"lattice_angstrom": [[11.884, 0.157, -0.131], [0.157, 11.298, -0.773], [-0.131, -0.773, 11.23]], "sites_fractional": [["O", 0.7963, 0.6355, 0.5529], ["La", 0.0958, 0.3438, 0.466], ["O", 0.0198, 0.5305, 0.4054], ["O", 0.6437, 0.8646, 0.25], ["La", 0.3256, 0.789, 0.3059], ["Ti", 0.8156, 0.2115, 0.9107], ["O", 0.6573, 0.2013, 0.9439], ["O", 0.9052, 0.834, 0.8293], ["La", 0.0851, 0.9429, 0.1302], ["Ti", 0.314, 0.8135, 0.0114], ["La", 0.5789, 0.6452, 0.5605], ["La", 0.5865, 0.9433, 0.455], ["O", 0.6324, 0.5285, 0.7365], ["O", 0.4279, 0.1446, 0.0857], ["La", 0.8245, 0.5102, 0.037], ["La", 0.2979, 0.1357, 0.9338], ["O", 0.2183, 0.333, 0.9569], ["La", 0.2963, 0.8435, 0.7277], ["O", 0.7793, 0.952, 0.4701], ["O", 0.634, 0.1477, 0.6228], ["O", 0.8072, 0.0692, 0.7968], ["O", 0.4228, 0.312, 0.3232], ["La", 0.1007, 0.9732, 0.4717], ["O", 0.9269, 0.5488, 0.8531], ["O", 0.4268, 0.4821, 0.191], ["La", 0.333, 0.1626, 0.6112], ["La", 0.5705, 0.326, 0.7915], ["O", 0.6859, 0.9041, 0.9627], ["O", 0.2082, 0.3481, 0.2631], ["Ti", 0.8407, 0.8862, 0.9723], ["O", 0.2834, 0.67, 0.8863], ["La", 0.5827, 0.6299, 0.209], ["La", 0.2986, 0.5269, 0.0414], ["O", 0.6907, 0.4462, 0.1852], ["La", 0.0611, 0.2964, 0.1036], ["O", 0.2101, 0.3181, 0.6683], ["O", 0.428, 0.8704, 0.9102], ["La", 0.5293, 0.6632, 0.8862], ["O", 0.2496, 0.8254, 0.5056], ["O", 0.4436, 0.4686, 0.8918], ["O", 0.0996, 0.8003, 0.7041], ["O", 0.9926, 0.7903, 0.4274], ["La", 0.0326, 0.0113, 0.814], ["La", 0.3055, 0.1323, 0.2724], ["O", 0.4394, 0.0787, 0.4272], ["O", 0.1258, 0.5521, 0.7035], ["O", 0.0412, 0.4997, 0.0677], ["O", 0.2444, 0.5982, 0.2875], ["O", 0.6313, 0.1489, 0.2314], ["La", 0.828, 0.1603, 0.6], ["O", 0.3601, 0.9213, 0.1458], ["La", 0.3248, 0.4917, 0.6978], ["La", 0.5509, 0.303, 0.1371], ["O", 0.9522, 0.3367, 0.6173], ["O", 0.9623, 0.3036, 0.2938], ["O", 0.9681, 0.0148, 0.6236], ["O", 0.1938, 0.9009, 0.9348], ["O", 0.8541, 0.2881, 0.0633], ["O", 0.1897, 0.7444, 0.1022], ["La", 0.5727, 0.2742, 0.4524], ["La", 0.6144, 0.0192, 0.7964], ["O", 0.9894, 0.2112, 0.8823], ["O", 0.8477, 0.6224, 0.237], ["La", 0.8201, 0.4952, 0.6909], ["La", 0.1315, 0.6582, 0.5285], ["La", 0.8321, 0.1627, 0.2402], ["La", 0.0714, 0.6938, 0.8676], ["O", 0.5081, 0.7456, 0.3967], ["La", 0.8506, 0.8328, 0.6096], ["O", 0.4195, 0.6736, 0.6805], ["O", 0.168, 0.1207, 0.1004], ["O", 0.7703, 0.26, 0.4321], ["La", 0.5486, 0.9727, 0.112], ["O", 0.6249, 0.4755, 0.4353], ["O", 0.2764, 0.4805, 0.4806], ["La", 0.8385, 0.8385, 0.2878], ["O", 0.4483, 0.1418, 0.7955], ["O", 0.6382, 0.8558, 0.6378], ["O", 0.7848, 0.3277, 0.8146], ["O", 0.9078, 0.0261, 0.0221], ["O", 0.1964, 0.9447, 0.2974], ["La", 0.0527, 0.6321, 0.2343], ["O", 0.9524, 0.0048, 0.2886], ["O", 0.22, 0.0433, 0.7306], ["La", 0.8159, 0.4713, 0.3671], ["O", 0.192, 0.1612, 0.4482], ["O", 0.9187, 0.7958, 0.0736], ["Ti", 0.3199, 0.4436, 0.3217], ["O", 0.4294, 0.6991, 0.0813], ["O", 0.4525, 0.3336, 0.6251], ["La", 0.0687, 0.3678, 0.8001], ["O", 0.6665, 0.6264, 0.0233]]}, "run_times": ["r²SCAN and HSE06 on the channel in our DFT code, 2 runs (3 to 12 atoms): 24 to 45 s each on 16 vCPUs (AMD EPYC, Intel Xeon).", "melt, quench and vibrations of the glass with PET-MAD, 6 runs (92 atoms): 1,781 to 1,910 s each on 4 vCPUs (AMD EPYC).", "r²SCAN relaxation of the glass in our DFT code, 6 runs (92 atoms): 167 to 620 s each on 16 vCPUs (AMD EPYC).", "levels of the glass in our DFT code, once with HSE06 and twice with dielectric-dependent PBE0, 6 runs (92 atoms): 241 to 458 s each on 16 vCPUs (AMD EPYC, Intel Xeon).", "melt and quench of the film with PET-MAD, 16 runs (119 atoms): 1,855 to 2,255 s each on 4 vCPUs (AMD EPYC).", "relaxation of the sheet on the film with PET-MAD and D3, 16 runs (155 atoms): 254 to 680 s each on 4 vCPUs (AMD EPYC).", "r²SCAN+rVV10 relaxation of the stack in our DFT code, 15 runs (155 atoms): 105 to 240 s each on 16 vCPUs (AMD EPYC, Intel Xeon).", "r²SCAN+rVV10 relaxation of the stack in our DFT code, with no result as it stopped with an error, 2 runs: 330 to 452 s each on 16 vCPUs (AMD EPYC)."]}